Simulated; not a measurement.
{"formula": "MnTi2S6", "space_group": "P-3m1", "property": "band gap and magnetic moments under pressure", "method": {"name": "r²SCAN+rVV10, from cells of slightly less and more volume with the shape and atoms relaxed, at 0 K", "program": "dft", "known_error": "In our tests of r²SCAN on nine mostly stiff crystals without moments, the gap's dE/d ln V was on average 1.0 eV from the measured one and its dE/dP 7 meV per GPa, though a soft crystal's error per GPa can be many times that, and those tests say nothing of a magnet's slopes."}, "notes": ["Its molecules, chains or layers are only weakly bound to one another, so the modulus, and any slope per GPa, is rough.", "The remaining notes are on the crystal's structure and ground state.", "r²SCAN+rVV10 can choose the wrong magnetic order, or give one to a crystal that really has none."], "caution": "Some of these results are doubtful; see the notes after them.", "structure": {"cell": {"a": 3.395, "c": 17.052}, "sites": [["Mn", "1a", 0, 0, 0], ["Ti", "2c", 0, 0, 0.3312], ["S", "2d", "1/3", "2/3", 0.0756], ["S", "2d", "1/3", "2/3", 0.414], ["S", "2d", "1/3", "2/3", 0.7516]], "relaxed_in": "r²SCAN+rVV10", "starting_structure": "a calculated one, made by putting other elements into a structure from the Materials Project or the Crystallography Open Database and relaxing it with the learned potential PET-OMat"}, "values": {"gap_slope_with_pressure_meV_per_GPa": null, "gap_slope_with_log_volume_eV": null, "least_direct_gap_slope_with_log_volume_eV": null, "log_moment_slope_with_log_volume": 0.3, "hydrostatic_bulk_modulus_GPa": 31.3}, "ground_state": {"method": "r²SCAN+rVV10", "program": "dft", "energy_above_hull_meV_per_atom": 1, "band_gap_eV": 0.16, "magnetic_order": "ferromagnetic", "kind_of_order_is_decided_in_this_method": false}, "notes_on_the_results": {"notes": ["With 1% less and more volume (steps of 0.01 in ln V), and the shape and atoms relaxed, in the same magnetic order, the pressure changes by +0.33 and −0.30 GPa, which is a bulk modulus of 31.3 GPa. Each 1% of volume changes a by 0.12% and c by 0.76%.", "The r²SCAN+rVV10 gap changes by −34 meV when squeezed and by +14 meV when stretched. Those make no single slope. The squeezed side alone gives a dE/d ln V of 3.40 eV and the stretched side 1.40, and neither counts as a result.", "The least direct gap changes by −12 meV when squeezed and by +4 meV when stretched. Those make no single slope. The squeezed side alone gives a dE/d ln V of 1.15 eV and the stretched side 0.35, and neither counts as a result.", "The integral of the spin density's size, which is 0.40 μB per atom, changes by −0.30% when squeezed and by +0.30% when stretched, so d ln m/d ln V is 0.30. The net moment doesn't change.", "The remaining notes are on the crystal's structure and ground state.", "The magnetic order is undecided, since the lowest states are too close to rank with confidence.", "Calculated moments can open a gap as narrow as this crystal's in one that is really a metal, as r²SCAN's do in TaSe₂, though a real gap may also be wider."]}, "run_times": {"this_property": ["r²SCAN+rVV10 relaxation in a fixed cell, 5 runs (9 atoms, 288 k-points, spin-polarised): from 8 s (1 step) to 14 s (4 steps) on 16 vCPUs, summing to 58 s.", "r²SCAN+rVV10 single point with band energies, 3 runs (9 atoms, 288 k-points, bands at 102 k-points, spin-polarised): 11 to 14 s each on 16 vCPUs (AMD EPYC), summing to 38 s.", "Together these used 26 vCPU-minutes."]}}